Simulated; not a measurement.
{"formula": "CuCdF4", "space_group": "I4/mcm", "property": "phonon spectrum", "method": {"name": "harmonic phonons by finite displacements in r²SCAN", "program": "The DFT code for the forces and phonopy 4.13 for the interpolation, with our own scripts for the force constants and sums", "known_error": "In our tests of r²SCAN on magnetic insulators, mostly with a U, the highest optical frequency at Γ, without any longitudinal shift, was typically 1% from the measured one and at worst 35% (17 crystals), and the entropy, which lacks the spins' part, up to 22% too low (4)."}, "notes": ["The force constants are from frozen waves at 4 distinct wavevectors, on a superlattice that is at least 10 Å across.", "The LO–TO splitting is from Born charges and ε∞ found by perturbation theory with PBEsol+U, on the crystal as relaxed in PBEsol+U, with a U of 7 eV on Cu, so the longitudinal modes and the highest frequency are less sure than the rest.", "The optical frequencies at Γ are without the shift of the longitudinal modes.", "The sums over the modes are given whether or not the crystal survives to each temperature, and leave out anharmonicity, thermal expansion and the spins' part.", "An instability between the calculated wavevectors could be missed, as could a weak one to a uniform strain.", "The Debye temperature is that of a Debye spectrum with the same mean frequency, and can lie far from the usual one, which rests on the sound waves.", "The dispersion's lines are in the reciprocal axes of the conventional cell, and run from Γ up to the wave that doubles the primitive cell. A point with * is interpolated, which is least sure for the lowest branches, and can make a real mode imaginary. At ζ = 0 the longitudinal modes have their shift for that direction.", "Wavevectors q are in the reciprocal axes of the conventional cell.", "The remaining notes are on the crystal's structure and ground state.", "r²SCAN can choose the wrong magnetic order, or give one to a crystal that really has none."], "caution": "The crystal's structure or ground state is in some doubt; see the notes after the results.", "values": {"has_imaginary_modes": false, "highest_frequency_cm-1": 557, "optical_frequencies_at_gamma_cm-1": [92, 97, 97, 105, 118, 118, 147, 147, 168, 168, 175, 177, 184, 207, 236, 236, 240, 243, 243, 255, 270, 323, 323, 328, 369, 404, 404, 457, 465, 466, 466, 504, 504], "highest_longitudinal_frequency_at_gamma_cm-1": 544, "frequencies_at_zone_boundary_cm-1": {"q = (0, 0, 1)": [41, 41, 90, 90, 99, 107, 107, 115, 115, 130, 147, 156, 156, 175, 184, 186, 210, 243, 246, 268, 268, 270, 275, 275, 296, 296, 328, 345, 345, 371, 482, 486, 490, 507, 507, 557], "q = (1/2, 1/2, 0)": [74, 77, 83, 84, 94, 104, 115, 121, 133, 137, 146, 147, 173, 198, 225, 242, 246, 249, 251, 253, 258, 265, 272, 276, 288, 291, 314, 332, 347, 427, 457, 468, 478, 497, 504, 524], "q = (1/2, 0, 1/2)": [75, 75, 90, 90, 108, 108, 114, 114, 131, 131, 150, 150, 172, 172, 208, 208, 224, 224, 247, 247, 265, 265, 269, 269, 303, 303, 347, 347, 382, 382, 461, 461, 495, 495, 518, 518]}, "dispersion_cm-1": {"(ζ, 0, 0)": {"ζ = 0": [0, 0, 0, 92, 97, 97, 105, 118, 122, 147, 168, 168, 175, 175, 177, 184, 207, 236, 236, 240, 243, 255, 260, 270, 323, 328, 367, 369, 404, 404, 457, 465, 466, 504, 504, 513], "ζ = 1/2*": [63, 71, 86, 97, 101, 112, 118, 121, 131, 138, 139, 161, 162, 169, 201, 213, 224, 229, 248, 254, 257, 259, 274, 276, 291, 325, 331, 363, 365, 379, 459, 480, 491, 502, 513, 513], "ζ = 1": [41, 41, 90, 90, 99, 107, 107, 115, 115, 130, 147, 156, 156, 175, 184, 186, 210, 243, 246, 268, 268, 270, 275, 275, 296, 296, 328, 345, 345, 371, 482, 486, 490, 507, 507, 557]}, "(ζ, ζ, 0)": {"ζ = 0": [0, 0, 0, 92, 97, 97, 105, 118, 122, 147, 168, 168, 175, 175, 177, 184, 207, 236, 236, 240, 243, 255, 260, 270, 323, 328, 367, 369, 404, 404, 457, 465, 466, 504, 504, 513], "ζ = 1/4*": [52, 52, 86, 88, 98, 103, 121, 121, 125, 141, 144, 161, 168, 184, 198, 211, 216, 241, 244, 250, 254, 255, 269, 274, 293, 329, 341, 352, 368, 419, 459, 467, 484, 489, 504, 521], "ζ = 1/2": [74, 77, 83, 84, 94, 104, 115, 121, 133, 137, 146, 147, 173, 198, 225, 242, 246, 249, 251, 253, 258, 265, 272, 276, 288, 291, 314, 332, 347, 427, 457, 468, 478, 497, 504, 524]}, "(0, 0, ζ)": {"ζ = 0": [0, 0, 0, 92, 97, 97, 105, 118, 118, 147, 147, 168, 168, 177, 184, 195, 236, 236, 236, 240, 243, 243, 255, 270, 323, 323, 328, 369, 404, 404, 465, 466, 466, 504, 504, 544], "ζ = 1/2*": [33, 33, 88, 88, 91, 102, 113, 115, 115, 134, 134, 161, 161, 176, 185, 198, 218, 244, 246, 246, 249, 263, 263, 271, 312, 312, 328, 370, 370, 370, 470, 491, 491, 494, 500, 552], "ζ = 1": [41, 41, 90, 90, 99, 107, 107, 115, 115, 130, 147, 156, 156, 175, 184, 186, 210, 243, 246, 268, 268, 270, 275, 275, 296, 296, 328, 345, 345, 371, 482, 486, 490, 507, 507, 557]}}, "density_of_states": {"bin_width_cm-1": 40, "percent_of_modes": [0, 5, 16, 12, 7, 9, 16, 6, 6, 5, 1, 6, 9, 2]}, "mean_frequency_cm-1": 253, "mean_frequency_by_element_cm-1": {"Cu": 215, "Cd": 135, "F": 292}, "debye_temperature_of_the_mean_frequency_K": 485, "widest_gap_cm-1": 30, "branch_groups": [{"branches": 30, "range_cm-1": [0, 427], "kinetic_energy_percent": {"F": 64, "Cd": 20, "Cu": 16}}, {"branches": 6, "range_cm-1": [457, 557], "kinetic_energy_percent": {"F": 82, "Cu": 18}}], "zero_point_energy_meV_per_atom": 47.0, "vibrational_free_energy_meV_per_atom": {"50 K": 47, "100 K": 44, "200 K": 31, "298 K": 8, "600 K": -101, "1000 K": -303}, "vibrational_entropy_J_per_K_mol_atoms": {"50 K": 2.1, "100 K": 7.5, "200 K": 17.9, "298 K": 26.0, "600 K": 42.1, "1000 K": 54.5}, "isochoric_heat_capacity_J_per_K_mol_atoms": {"50 K": 4.6, "100 K": 11.3, "200 K": 18.7, "298 K": 21.6, "600 K": 24.0, "1000 K": 24.6}, "isochoric_specific_heat_at_298_K_J_per_g_K": 0.514, "mean_on_site_force_constant_N_per_m": {"Cu": 254, "Cd": 147, "F": 114}, "rms_displacement_along_one_axis_at_298_K_Å": {"Cu": 0.091, "Cd": 0.084, "F": 0.111}, "rms_displacement_along_one_axis_at_0_K_Å": {"Cu": 0.043, "Cd": 0.037, "F": 0.063}, "rms_displacement_by_axis_at_298_K_Å": {"Cu": {"c": 0.079, "perpendicular to c": 0.096}, "Cd": {"c": 0.086, "perpendicular to c": 0.082}, "F": {"c": 0.115, "perpendicular to c": 0.109}}}, "structure": {"cell": {"a": 5.333, "c": 10.272}, "sites": [["Cu", "4d", 0, 0.5, 0], ["Cd", "4a", 0, 0, 0.25], ["F", "16l", 0.1815, 0.6815, 0.1277]], "relaxed_in": "r²SCAN", "starting_structure": "a measured one from the Crystallography Open Database"}, "ground_state": {"method": "r²SCAN", "program": "dft", "energy_above_hull_meV_per_atom": 0, "magnetic_order": "antiferromagnetic"}, "notes_on_the_results": {"notes": ["The zone's boundary is listed only where a wave doubles the cell. The softest mode there has 59% of its kinetic energy on F and 41% on Cd, and moves the atoms mostly perpendicular to c. F moves furthest.", "The forces are those of its calculated antiferromagnetic order at 0 K.", "The remaining notes are on the crystal's structure and ground state.", "Without a U, the gap in r²SCAN of a compound with moments on an open d shell can be several times too narrow."]}, "run_times": {"this_property": ["r²SCAN single point, 28 runs (spin-polarised): from 13 s (24 atoms, 108 k-points) to 85 s (48 atoms, 54 k-points) on 16 vCPUs (AMD EPYC), summing to 23 min.", "PBEsol+U single point, 5 runs (24 atoms, spin-polarised): from 8 s (16 k-points, light settings) to 24 s (128 k-points) on 4 vCPUs (AMD EPYC), summing to 63 s.", "PBEsol+U search for the lowest filling of the orbitals, 2 runs (24 atoms, 8 k-points, spin-polarised, light settings): 6 to 19 s each on 4 vCPUs (AMD EPYC).", "PBEsol+U relaxation (24 atoms, 36 k-points, spin-polarised, 5 steps): 11 s on 16 vCPUs (AMD EPYC).", "PBEsol+U single point with band energies, 2 runs (24 atoms, 128 k-points, spin-polarised): 13 s (bands at 15 k-points) and 14 s (bands at 44 k-points) on 16 vCPUs (AMD EPYC).", "PBEsol+U DFPT permittivity and Born charges with their ground state (24 atoms, 36 k-points, further k-points of its own for the field's response, spin-polarised): 21 s on 16 vCPUs (AMD EPYC).", "phonopy, phonon spectrum and thermal properties from given force constants (12 atoms): 4 s on 4 vCPUs (AMD EPYC).", "phonopy, phonon density of states from given force constants (12 atoms): 3 s on 4 vCPUs (AMD EPYC).", "phonopy, phonon dispersion from given force constants (12 atoms): 2 s on 4 vCPUs (AMD EPYC).", "Together these used 6.6 vCPU-hours."]}}